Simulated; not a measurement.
{"formula": "TiTaV4", "space_group": "F-43m", "property": "Bader charges", "method": {"name": "r²SCAN, with Bader's analysis of the density", "program": "our DFT code", "known_error": "In our tests on over 100 crystals, our DFT code's and VASP's mean charges of an element differed by 0.01 e in the median, and by about 0.3 e at most, in perchlorates, where our DFT code's match a calculation with all the electrons."}, "notes": ["A Bader charge is not an oxidation state: in a salt it's usually smaller, and in an alloy it also counts how the atoms share the space.", "Our own script averages the atoms' charges, and gives any maximum of the density on a bond between two like atoms of a non-metal or metalloid to those atoms.", "Electrons between the atoms, as in an electride, count as an atom's unless the density has a maximum there.", "The values leave out spin–orbit coupling."], "caution": "The crystal's structure or ground state is in some doubt; see the notes after the results.", "structure": {"cell": {"a": 7.088}, "sites": [["Ti", "4a", 0, 0, 0], ["Ta", "4c", 0.25, 0.25, 0.25], ["V", "16e", 0.625, 0.625, 0.625]], "relaxed_in": "r²SCAN", "starting_structure": "a calculated one from the Alexandria database"}, "values": {"mean_charges_e": {"Ti": 1.21, "Ta": -0.15, "V": -0.27}, "mean_basin_volumes_Å3": {"Ti": 11.2, "Ta": 20.1, "V": 14.4}}, "ground_state": {"method": "r²SCAN", "program": "our DFT code", "energy_above_hull_meV_per_atom": 77, "magnetic_order": "ferromagnetic", "kind_of_order_is_decided_in_this_method": false}, "notes_on_the_results": {"notes": ["The remaining notes are on the crystal's structure and ground state.", "The magnetic order is undecided, since the lowest states are too close to rank with confidence. DFT often gives a metal weak moments that the real one lacks, so this one's may not be real."]}, "run_times": {"this_property": ["Our DFT code, r²SCAN single point with Bader charges (6 atoms, 1,024 k-points, spin-polarised): 46 s on 4 vCPUs (AMD EPYC)."]}}